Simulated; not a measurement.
{"formula": "GdMn3V4O12", "space_group": "R-3", "property": "magnetic ordering temperature, exchange couplings and magnons", "method": {"name": "r²SCAN+U (U = 1.7 eV on Mn and 1 eV on V) fit to collinear orders' energies, with a classical Monte Carlo", "program": "The DFT code and UppASD 6.0.2", "known_error": "On oxides and fluorides with a U it was mostly too low, and came within a quarter of the measured ordering temperature for 7 of 9 in our first test but only 1 of 11 in a second, where it gave 0.1 to 2 times the measured one, and it was far too high for a ferromagnetic iodide."}, "notes": ["The couplings are from the energies of collinear orders, with the relaxed crystal held. 23 runs were made, in cells of up to 40 atoms. The k-meshes have 48 to 125 points.", "The Curie–Weiss temperature is much rougher than an ordering temperature, and can have the wrong sign where couplings compete.", "A coupling's neighbours are the number of such pairs that an atom of its first site has, on average.", "With a U the couplings and magnons may still be too strong. Classical spins order too low, which can hide that in the temperature.", "An element's sites are numbered as they come in the structure.", "The remaining notes are on the crystal's structure and ground state.", "The crystal's structure is within 0.1 Å of space group Im-3.", "In our tests on oxides, the gap in r²SCAN with a U missed measured ones by 0.5 eV on average, and was about as often too wide as too narrow.", "r²SCAN+U can choose the wrong magnetic order, or give one to a crystal that really has none.", "With a U, an order of the d orbitals can distort a crystal far more than it really does."], "caution": "Some of these results are doubtful; see the notes after them.", "values": {"curie_temperature_K": 328, "mean_field_temperature_K": 488, "curie_weiss_temperature_K": 269, "model_keeps_the_order": true, "magnon_bandwidth_meV": 225, "spin_wave_stiffness_meV_Å2": 88, "exchange_stiffness_pJ_per_m": 4.6, "mean_spins_with_what_they_induce_μB": {"Gd": 7.0, "Mn": 4.0, "V2": 2.0, "V1": 2.0}, "chief_couplings": [{"pair": "Mn–V2", "distance_Å": 3.22, "neighbours": 6, "J_meV": 22.7}, {"pair": "Mn–V1", "distance_Å": 3.23, "neighbours": 2, "J_meV": 21.3}, {"pair": "Gd–Mn", "distance_Å": 3.72, "neighbours": 6, "J_meV": 2.1}, {"pair": "Mn–Mn", "distance_Å": 3.72, "neighbours": 4, "J_meV": -3.4}, {"pair": "V2–V2", "distance_Å": 3.72, "neighbours": 4, "J_meV": -6.2}, {"pair": "V2–V2", "distance_Å": 5.26, "neighbours": 4, "J_meV": -5.3}, {"pair": "V2–V1", "distance_Å": 3.72, "neighbours": 2, "J_meV": -2.5}, {"pair": "V2–V1", "distance_Å": 5.26, "neighbours": 2, "J_meV": -1.5}]}, "structure": {"cell": {"a": 10.535, "c": 6.441}, "sites": [["Gd", "3a", 0, 0, 0], ["Mn", "9e", 0.5, 0, 0], ["V", "3b", 0, 0, 0.5], ["V", "9d", 0.5, 0, 0.5], ["O", "18f", 0.0158, 0.1588, 0.6824], ["O", "18f", 0.0442, 0.2627, 0.0828]], "relaxed_in": "r²SCAN+U (U = 1.7 eV on Mn and 1 eV on V)", "starting_structure": "a calculated one from the Open Quantum Materials Database"}, "ground_state": {"method": "r²SCAN+U", "program": "dft", "energy_above_hull_meV_per_atom": 40, "magnetic_order": "ferromagnetic"}, "notes_on_the_results": {"notes": ["They are fitted to E = −Σ J e·e over pairs of unit vectors, so a positive J favours parallel spins. There are 16 couplings, out to 5.3 Å, which take in those of longer bonds. Of the couplings, 6 are too small to tell from none, and taken as none. The fit misses the energies by 1.8 meV per spin, where those energies span 140 meV per spin. So large a misfit could hide weak couplings that matter, so the results are rough.", "All of one atom's couplings add up to: Gd +12.4, Mn +169, V2 +82.1, V1 +103 meV.", "In the model this order is stable against every small turn, so no spiral, canting or other order lies lower.", "The magnons are from linear spin-wave theory without anisotropy. Their stiffness is the geometric mean of three principal values that run from 72 to 97 meV Å².", "With the same couplings, quantum spins that all had one S would have mean-field and Curie–Weiss temperatures (S + 1)/S times as large as these classical ones. But the model's moments differ in size, and if the real spins do too, no such factor holds.", "The remaining notes are on the crystal's structure and ground state.", "The crystal's relaxation began in space group Im-3 with 20 atoms in the primitive cell, and didn't keep that symmetry."]}, "run_times": {"this_property": ["r²SCAN+U single point, 23 runs (spin-polarised): from 11 s (20 atoms, 5×5×5 k-mesh) to 84 s (40 atoms, 48 k-points) on 16 vCPUs (AMD EPYC), summing to 14 min.", "UppASD, classical Heisenberg Monte Carlo temperature scan with the model's ground state and spin waves (8 spins and 60 couplings per cell, supercells of some thousands of spins): 13 s on 16 vCPUs (Intel Xeon).", "Together these used 3.7 vCPU-hours."]}}